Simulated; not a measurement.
{"title": "The residual resistivity of TaC (rock salt) with Ti on sites of Ta, 2.9 for each 100 of all its sites, which is 6% of its Ta sites", "composition, at.%": {"Ta": 47.1, "C": 50.0, "Ti": 2.9}, "the perfect crystal": "TaC (rock salt), Fm-3m (225)", "series": ["The residual resistivity of TaC (rock salt) with Ti on sites of Ta", "The residual resistivity of TaC (rock salt) with defects, about 3 for each 100 of all the crystal's sites", "The residual resistivity of carbides with Ti on sites of the other element, about 3 for each 100 of all the crystal's sites"], "method": "The Kubo–Greenwood formula, summed by our own script on the levels and velocities of plane-wave PAW DFT in VASP 6.6.1, in r²SCAN, PBEsol and LDA, all on structures that PBEsol relaxed at 520 eV on 2×2×2 k-points. Each method has one self-consistent run on each cell, on 8 other inequivalent k-points, at 400 eV, with a Gaussian smearing of 0.1 eV and the PBE PAW datasets C, Ti_pv and Ta. The runs have no spin, and no moments were tried. A periodic cell conducts perfectly by itself, so each one's conductivity, as a mean over directions, was summed with an added scattering rate η of 0.1 to 0.5 eV (a Lorentzian's half width), and fitted to 1/(ρ + aη) + cη. The result is the cells' mean ρ, and the extrapolation is our own. The atoms are at rest, so it leaves out phonons, as well as grain boundaries, surfaces, spin–orbit coupling and localisation beyond the cell.", "structures found by": "Three supercells of different shapes each had 104 Ta and 104 C sites. In each, 6 random Ta atoms were replaced by Ti. Each cell was shaken and relaxed on the learned potential PET-MAD, and PBEsol then relaxed its atoms and its cell. The disorder is frozen in, and wasn't annealed. We didn't calculate whether the crystal would hold so much, or would hold it in this form, so a real film may instead have other defects, clusters or a second phase.", "our tests": "We compared about 680 of our results with about 3 defects for each 100 sites, in PBEsol, with the dilute limit by another method and program, which they needn't match exactly. In hosts with ample carriers, about 530 defects with no spin gave a median of 0.99 times that limit, with four fifths between 0.78 and 1.22 times, and all between 0.3 and 2.5. Another 70 weak scatterers, whose limit is under 5 µΩ·cm, gave 0.8 to 2.3 times, and 34 that were run with spin 0.2 to 1.9. In semimetals and other hosts with few carriers, 46 gave 0.1 to 3.3 times. That leaves out the cases that we call unresolved and ten whose guests lay in another place, and no larger amount was compared. The functionals share these errors, so their spread is no bound on them.", "lab check": "This method narrowly passed its lab check on crystals. r²SCAN (or PBEsol, for three with moments) was off by a factor of 1.32 on average, where our limit for passing is 1.35, against the measured residual resistivities of 21 crystals with 2 to 26% of vacancies or solutes. It gave 0.6 to 1.3 times the measured value, but 3.5 times for one nitride whose perfect crystal is unstable. It put in the right order all ten pairs that differ only in amount, and whose measured values differ by over 20%. None had interstitials or exchanged atoms, and none was of NiAl, TiN, Ru, Mo, Rh or Ir.", "doubts": ["The perfect crystal should give zero, but gives 0.1 µΩ·cm in r²SCAN, 0.11 µΩ·cm in PBEsol and 0.11 µΩ·cm in LDA, as the fit can take low transitions between a crystal's own bands for scattering. This value may be too high by about as much.", "Some of these results are doubtful; see the notes after them."], "the methods' range, as % of their mean": 9, "each element's rough share of the states at the Fermi level within the atoms' spheres, in r²SCAN, %": {"Ta": 79, "C": 15, "Ti": 6}, "the first cell": {"vectors, Å": [[6.662, -8.878, 6.66], [-11.082, -6.641, 0.003], [4.441, -6.65, -11.088]], "atoms, Å": [["C", -2.2, -17.73, -4.45], ["C", -2.22, -8.86, -8.87], ["C", 6.67, -15.52, -2.19], ["C", 8.89, -13.31, -2.22], ["C", 0.02, -17.72, -2.22], ["C", 2.23, -11.08, -6.64], ["C", 4.44, -8.87, -6.65], ["C", -4.42, -13.3, -6.67], ["C", 0.01, -15.52, -4.41], ["C", 2.23, -13.3, -4.43], ["C", 4.45, -11.09, -4.43], ["C", -4.42, -15.51, -4.43], ["C", 2.21, -15.52, -2.21], ["C", 4.44, -13.3, -2.21], ["C", 6.67, -11.09, -2.21], ["C", -2.18, -15.52, -2.21], ["C", -4.42, -8.86, -6.65], ["C", 4.47, -15.53, 0.01], ["C", 6.67, -13.33, 0.01], ["C", -2.2, -17.74, 0.01], ["C", -2.2, -11.08, -6.65], ["C", 0.01, -8.85, -6.65], ["C", 2.21, -6.65, -6.65], ["C", -6.65, -11.08, -6.65], ["C", -2.21, -13.3, -4.43], ["C", 0.01, -11.08, -4.43], ["C", 2.23, -8.87, -4.41], ["C", 4.44, -6.65, -4.44], ["C", -4.42, -11.08, -4.44], ["C", 0.01, -13.32, -2.21], ["C", 2.23, -11.07, -2.21], ["C", 4.42, -8.87, -2.21], ["C", -4.42, -13.3, -2.21], ["C", 0.01, -15.52, -0.01], ["C", 2.23, -13.31, 0.0], ["C", 4.45, -11.09, 0.01], ["C", -4.42, -15.51, 0.01], ["C", -4.43, -6.65, -4.44], ["C", 4.45, -13.31, 2.22], ["C", 6.66, -11.09, 2.22], ["C", -2.2, -15.52, 2.22], ["C", -2.21, -8.87, -4.43], ["C", 0.01, -6.65, -4.45], ["C", 2.22, -4.44, -4.43], ["C", -6.65, -8.86, -4.44], ["C", -2.2, -11.09, -2.21], ["C", 0.03, -8.87, -2.22], ["C", 2.22, -6.67, -2.22], ["C", -6.64, -11.08, -2.22], ["C", -2.21, -13.3, 0.01], ["C", 0.01, -11.09, 0.0], ["C", 2.23, -8.87, -0.01], ["C", 4.44, -6.65, 0.01], ["C", -4.43, -11.08, 0.01], ["C", 0.01, -13.31, 2.22], ["C", 2.23, -11.09, 2.22], ["C", 4.44, -8.87, 2.22], ["C", -4.42, -13.3, 2.24], ["C", -6.65, -6.64, -2.21], ["C", 2.23, -13.31, 4.44], ["C", 4.45, -11.09, 4.44], ["C", -4.42, -15.5, 4.45], ["C", -4.43, -8.87, -2.21], ["C", -2.21, -6.65, -2.22], ["C", 0.01, -4.44, -2.22], ["C", -8.86, -8.85, -2.21], ["C", -2.21, -8.87, 0.0], ["C", 0.01, -6.65, 0.0], ["C", 2.22, -4.44, 0.01], ["C", -6.65, -8.87, 0.01], ["C", -2.21, -11.08, 2.23], ["C", 0.01, -8.87, 2.22], ["C", 2.23, -6.66, 2.22], ["C", -6.64, -11.08, 2.24], ["C", -2.23, -13.3, 4.45], ["C", 0.01, -11.09, 4.44], ["C", 2.23, -8.87, 4.44], ["C", 4.46, -6.64, 4.44], ["C", 0.0, -17.75, -6.64], ["C", -6.65, -4.43, 0.0], ["C", 6.67, -17.74, -4.42], ["C", 8.89, -15.52, -4.42], ["C", 0.02, -19.95, -4.44], ["C", -4.43, -6.65, 0.0], ["C", -2.21, -4.43, 0.0], ["C", 0.0, -2.21, 0.0], ["C", -8.87, -6.64, 0.02], ["C", -4.43, -8.87, 2.22], ["C", -2.21, -6.65, 2.22], ["C", 0.01, -4.43, 2.22], ["C", -4.42, -15.49, -8.86], ["C", 2.23, -15.52, -6.64], ["C", 4.45, -13.3, -6.65], ["C", 6.68, -11.09, -6.65], ["C", -2.2, -15.54, -6.64], ["C", 2.23, -17.74, -4.43], ["C", 4.45, -15.52, -4.42], ["C", 6.67, -13.31, -4.43], ["C", -2.23, -13.3, -8.87], ["C", 0.01, -11.08, -8.86], ["C", 2.23, -8.86, -8.87], ["C", 4.46, -6.65, -8.87], ["C", -4.43, -11.09, -8.87], ["C", 0.01, -13.3, -6.65], ["Ti", -2.19, -17.74, -6.64], ["Ti", -4.42, -13.29, -8.87], ["Ti", 0.01, -15.52, -2.21], ["Ti", 0.01, -6.65, -6.65], ["Ti", 2.23, -8.87, -2.21], ["Ti", -4.44, -13.29, 4.45], ["Ta", 6.67, -13.29, -6.65], ["Ta", 2.22, -19.96, -4.43], ["Ta", 4.45, -17.74, -4.43], ["Ta", 6.67, -15.52, -4.43], ["Ta", 8.89, -13.3, -4.45], ["Ta", 0.02, -13.3, -8.87], ["Ta", 2.23, -11.08, -8.87], ["Ta", 4.46, -8.85, -8.87], ["Ta", 0.0, -15.52, -6.65], ["Ta", 2.23, -13.3, -6.65], ["Ta", 4.44, -11.08, -6.65], ["Ta", 0.0, -17.73, -4.44], ["Ta", 2.22, -15.52, -4.42], ["Ta", 4.45, -13.31, -4.43], ["Ta", 6.68, -11.09, -4.44], ["Ta", 0.03, -19.97, -2.21], ["Ta", 2.22, -17.72, -2.21], ["Ta", 4.47, -15.52, -2.2], ["Ta", 6.67, -13.31, -2.2], ["Ta", -2.23, -11.09, -8.87], ["Ta", 0.01, -8.85, -8.86], ["Ta", 2.21, -6.65, -8.86], ["Ta", -4.41, -15.51, -6.65], ["Ta", -2.22, -13.29, -6.66], ["Ta", 0.01, -11.09, -6.65], ["Ta", 2.21, -8.85, -6.65], ["Ta", 4.46, -6.66, -6.66], ["Ta", -2.19, -15.53, -4.43], ["Ta", 0.01, -13.31, -4.42], ["Ta", 2.23, -11.08, -4.42], ["Ta", 4.43, -8.87, -4.42], ["Ta", -2.19, -17.73, -2.21], ["Ta", 2.22, -13.32, -2.21], ["Ta", 4.43, -11.08, -2.21], ["Ta", 0.01, -17.73, 0.0], ["Ta", 2.22, -15.52, 0.0], ["Ta", 4.46, -13.32, 0.01], ["Ta", 6.66, -11.09, 0.01], ["Ta", -4.42, -11.09, -6.66], ["Ta", -2.19, -8.85, -6.65], ["Ta", 2.21, -4.45, -6.65], ["Ta", -4.42, -13.3, -4.42], ["Ta", -2.21, -11.08, -4.43], ["Ta", 0.02, -8.86, -4.43], ["Ta", 2.22, -6.66, -4.43], ["Ta", -4.42, -15.52, -2.21], ["Ta", -2.19, -13.31, -2.21], ["Ta", 0.02, -11.07, -2.21], ["Ta", 4.43, -6.67, -2.22], ["Ta", -2.19, -15.52, 0.0], ["Ta", 0.01, -13.32, 0.0], ["Ta", 2.23, -11.08, -0.01], ["Ta", 4.43, -8.87, -0.01], ["Ta", -2.2, -17.74, 2.23], ["Ta", 0.01, -15.52, 2.23], ["Ta", 2.23, -13.3, 2.22], ["Ta", 4.45, -11.09, 2.23], ["Ta", -6.64, -11.08, -4.43], ["Ta", -4.43, -8.87, -4.44], ["Ta", -2.2, -6.65, -4.45], ["Ta", 0.0, -4.44, -4.45], ["Ta", -4.42, -11.08, -2.21], ["Ta", -2.21, -8.87, -2.21], ["Ta", 0.02, -6.66, -2.21], ["Ta", 2.22, -4.43, -2.21], ["Ta", -4.42, -13.3, 0.0], ["Ta", -2.21, -11.08, 0.0], ["Ta", 0.02, -8.87, -0.01], ["Ta", 2.23, -6.67, -0.01], ["Ta", -4.42, -15.51, 2.24], ["Ta", -2.22, -13.3, 2.24], ["Ta", 0.01, -11.09, 2.22], ["Ta", 2.23, -8.87, 2.23], ["Ta", 4.45, -6.65, 2.25], ["Ta", -2.22, -15.51, 4.44], ["Ta", 0.02, -13.31, 4.44], ["Ta", 2.23, -11.09, 4.44], ["Ta", 4.46, -8.87, 4.44], ["Ta", -6.64, -8.86, -2.21], ["Ta", -4.43, -6.65, -2.21], ["Ta", -2.21, -4.43, -2.22], ["Ta", 0.0, -2.22, -2.22], ["Ta", -6.64, -11.08, 0.0], ["Ta", -4.43, -8.87, 0.01], ["Ta", -2.21, -6.65, 0.0], ["Ta", 0.01, -4.43, 0.01], ["Ta", -4.44, -11.09, 2.25], ["Ta", -2.21, -8.87, 2.22], ["Ta", 0.0, -6.65, 2.22], ["Ta", 2.23, -4.44, 2.23], ["Ta", -2.22, -11.1, 4.44], ["Ta", 0.0, -8.87, 4.44], ["Ta", -8.86, -8.85, 0.02], ["Ta", -6.66, -6.65, 0.01], ["Ta", -4.43, -4.43, 0.0], ["Ta", -2.22, -2.21, 0.0], ["Ta", 0.03, -22.16, -4.42], ["Ta", -6.66, -8.86, 2.24]]}, "notes_on_the_results": {"doubts": ["In r²SCAN, PBEsol and LDA a higher range of η moves the value by over 20%.", "Spin–orbit coupling, which these values lack, could matter for so weak a scatterer, as the cells have 5d atoms. We haven't sized it here, but in our other runs it raised some such defects' resistivities in other hosts by half or more."]}, "run_times": ["relaxations with the learned potential PET-MAD, and not DFT, 4 runs (208 atoms): 29 to 41 s each on 4 vCPUs (AMD EPYC).", "PBEsol relaxation, in VASP, 4 runs (208 atoms): 468 to 1,263 s each on 32 vCPUs (AMD EPYC, Intel Xeon).", "r²SCAN single point with optical matrix elements, in VASP, 6 runs (208 atoms): 1,004 to 2,220 s each on 32 vCPUs (AMD EPYC, Intel Xeon).", "PBEsol single point with optical matrix elements, in VASP, 6 runs (208 atoms): 798 to 1,532 s each on 32 vCPUs (AMD EPYC, Intel Xeon).", "LDA single point with optical matrix elements, in VASP, 6 runs (208 atoms): 655 to 1,371 s each on 32 vCPUs (AMD EPYC, Intel Xeon)."]}